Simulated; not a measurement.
{"formula": "AgF", "space_group": "Fm-3m", "property": "surface energy and work function", "of": {"face": "(1 1 1)", "termination": "half a plane of F, with Ag at 1.42 Å beneath it as cut"}, "method": {"name": "r²SCAN on a slab", "program": "dft", "known_error": "In our r²SCAN tests, work functions were 0.2 eV too low on average and up to 0.7 (37 faces of 16 crystals), and five elements' mean surface energies within 21% of measurement; compounds' are untested."}, "notes": ["The surface stress is rough: in our test on one face of a metal, it went from 0.8 to 1.9 N/m with the mesh and the thickness.", "The cut leaves half of one plane on each side, and a face that ends in a whole plane can have very different values.", "The cut breaks 28.6 Ag–F (2.46 Å) bonds per nm², for the two new faces together.", "The slab is bare and stoichiometric. A learned potential (PET-OMat) chose its cut and starting positions, from which r²SCAN relaxed it. A reconstruction may have been missed, and no other thickness was tried.", "The remaining notes are on the crystal's structure and ground state.", "A real form can lie above another if it is made at high pressure or temperature. DFT can also misrank two forms, as r²SCAN puts rutile above anatase, and hcp Co above bcc.", "r²SCAN puts Cu's and Ag's filled d levels too high, so such a compound's gap is typically 1 to 2 eV too narrow, and can close."], "caution": "Some of these results are doubtful; see the notes after them.", "structure": {"cell": {"a": 4.921}, "sites": [["Ag", "4a", 0, 0, 0], ["F", "4b", 0.5, 0.5, 0.5]], "relaxed_in": "r²SCAN", "starting_structure": "a measured one from the Crystallography Open Database", "slab": {"atoms": 20, "thickness_A": 14.2, "surface_cell": {"a": 3.48, "b": 6.03, "gamma": 90.0}}}, "values": {"surface_energy_J_per_m2": 0.48, "work_function_eV": null, "tensile_surface_stress_averaged_over_directions_N_per_m": 0.2, "outer_atoms_move_out_from_slab_middle_A": {"F": -0.41}}, "ground_state": {"method": "r²SCAN", "program": "dft", "energy_above_hull_meV_per_atom": 20, "magnetic_order": "none"}, "notes_on_the_results": {"notes": ["The crystal has next to no gap, but the slab has one of 0.36 eV, and its Fermi level is taken at the middle of that. So its levels are unreliable, and aren't given as values.", "The remaining notes are on the crystal's structure and ground state.", "The crystal lies 20 meV per atom above another structure of this formula, one from our own calculations in space group P6_3/mmc."]}, "run_times": {"this_property": ["The learned potential PET-OMat, first guess at the structure, which DFT may not use (2 atoms): 8 s on 4 vCPUs (AMD EPYC).", "The learned potential PET-OMat, screening and relaxations of candidate slabs, 3 runs (at most 112 atoms): from 32 s (1 face) to 3.8 min (7 faces) on 16 vCPUs, summing to 5.7 min.", "r²SCAN relaxation in a fixed cell, 4 runs (cell with vacuum): from 11 s (12 atoms, 121 k-points, 5 steps) to 2.6 min (44 atoms, 36 k-points, 9 steps) on 16 vCPUs (AMD EPYC), summing to 4.3 min.", "r²SCAN single point, 3 runs: from 21 s (2 atoms, 6,912 k-points) to 54 s (4 atoms, 3,312 k-points) on 4 vCPUs (AMD EPYC), summing to 1.7 min.", "r²SCAN single point, 4 runs: from 24 s (4 atoms, 3,168 k-points) to 89 s (44 atoms, 72 k-points, cell with vacuum) on 16 vCPUs (AMD EPYC), summing to 3.5 min.", "r²SCAN single point with band energies, 4 runs (cell with vacuum): from 13 s (12 atoms, 256 k-points, bands at 28 k-points) to 93 s (44 atoms, 72 k-points, bands at 20 k-points) on 16 vCPUs (AMD EPYC), summing to 3.7 min.", "Together these used 4.7 vCPU-hours.", "These runs were for 4 cuts of its faces together."]}}